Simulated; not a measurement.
{"formula": "URu2Si2", "space_group": "I4/mmm", "property": "a calculation that gave no result", "of": "the optical frequencies, with the atoms that move in each", "method": {"name": "lattice dynamics at Γ, starting from the crystal as relaxed in revTPSS", "program": "VASP 6.6.1", "in_general": "The harmonic frequencies at the zone centre of the primitive cell are calculated in the ground state's own method and magnetic order, for a metal or an insulator. They leave out the longitudinal shift, anharmonicity and the rest of the zone, so they can't show that a crystal is stable. Against 15 or more crystals' measurements, r²SCAN's and HSE06's highest frequency was typically 2 or 3% off, more if soft. Our DFT code gives the force constants, or VASP the forces on displaced atoms, from which our own scripts take them. The scripts impose the crystal's symmetry and the acoustic sum rule, and find the modes."}, "notes": ["Its times may leave out other runs that it had begun."], "structure": {"cell": {"a": 4.11, "c": 9.485}, "sites": [["U", "2a", 0, 0, 0], ["Ru", "4d", 0, 0.5, 0.25], ["Si", "4e", 0, 0, 0.3741]], "relaxed_in": "revTPSS", "starting_structure": "a measured one from the Crystallography Open Database"}, "notes_on_the_results": {"notes": ["The electrons settled in another magnetic state."]}, "run_times": {"this_calculation": ["VASP, revTPSS forces in one displaced cell for Γ phonons, 2 runs (10 atoms, 576 k-points, spin-polarised): 89 min to 2.6 h each on 16 vCPUs (AMD EPYC)."]}}